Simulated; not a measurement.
{"formula": "SrCuAuGe2", "space_group": "I-4m2", "property": "electric field gradients and quadrupole couplings", "method": {"name": "r²SCAN", "program": "dft", "known_error": "These runs use's own PAW data, which differ from the ground state's."}, "notes": ["The gradients are for atoms at rest. Vzz is the tensor's principal value of largest size. A coupling is the size of eQVzz/h, for the isotope's tabulated quadrupole moment Q (Stone, IAEA, INDC(NDS)-0833, 2021).", "Spin–orbit coupling is left out, which can move the gradients at and beside Au. In our tests it moved some heavy elements' by next to nothing, and Bi's in Bi₂Se₃ by over half."], "caution": "Some of these results are doubtful; see the notes after them.", "structure": {"cell": {"a": 4.377, "c": 10.424}, "sites": [["Sr", "2a", 0, 0, 0], ["Cu", "2c", 0, 0.5, 0.25], ["Au", "2d", 0, 0.5, 0.75], ["Ge", "4e", 0, 0, 0.3786]], "relaxed_in": "r²SCAN", "starting_structure": "a calculated one from the Alexandria database"}, "values": {"sites": {"Sr": {"Vzz_1e21_V_per_m2": 0.14, "asymmetry": 0.0, "isotope": "87Sr", "quadrupole_coupling_size_MHz": 1.06, "highest_NQR_line_MHz": 0.177}, "Cu": {"Vzz_1e21_V_per_m2": -0.22, "asymmetry": 0.0, "isotope": "63Cu", "quadrupole_coupling_size_MHz": 1.17, "highest_NQR_line_MHz": 0.585}, "Au": {"Vzz_1e21_V_per_m2": -1.08, "asymmetry": 0.0, "Vzz_axis": "along c", "isotope": "197Au", "quadrupole_coupling_size_MHz": 14.3, "highest_NQR_line_MHz": 7.13}, "Ge": {"Vzz_1e21_V_per_m2": 5.27, "asymmetry": 0.69, "isotope": "73Ge", "quadrupole_coupling_size_MHz": 25.0, "highest_NQR_line_MHz": 4.0}}}, "ground_state": {"method": "r²SCAN", "program": "dft", "energy_above_hull_meV_per_atom": 17, "magnetic_order": "none"}, "notes_on_the_results": {"notes": ["By Löwdin's projections in the DFT code, Au's d orbitals hold 9.59 electrons, and dxy + dx²−y² − (dxz + dyz)/2 − dz² is +0.02, with z along the axis of Vzz. These counts move charge from anions to cations, so they compare only between sites with like neighbours, and to about 0.03 electron. A positive imbalance makes Vzz more positive, but uneven p orbitals, which aren't counted, often outweigh it.", "The gradient at Au is less sure than the known error says. Those of linear gold(I) were 11 to 38% too small, and those of square-planar gold(III) up to 1.9 mm/s off, most of all where the measured one is near zero.", "At Sr, Cu and Ge, a coarser mesh of k-points may change the gradient by up to a quarter, or by 0.04 × 10²¹ V/m² where it is small."]}, "run_times": {"this_property": ["r²SCAN single point with electric field gradients (5 atoms, 4,000 k-points): 78 s on 4 vCPUs (Intel Xeon).", "r²SCAN single point with electric field gradients on a coarser k-mesh as a check (5 atoms, 1,944 k-points): 35 s on 4 vCPUs (Intel Xeon).", "r²SCAN single point (5 atoms, 864 k-points): 20 s on 4 vCPUs (AMD EPYC).", "Together these used 8.9 vCPU-minutes."]}}